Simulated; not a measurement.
{"formula": "PdPtZn", "space_group": "Cm", "property": "electric field gradients and quadrupole couplings", "method": {"name": "r²SCAN", "program": "our DFT code", "known_error": "These runs use's own PAW data, which differ from the ground state's."}, "notes": ["The gradients are for atoms at rest. Vzz is the tensor's principal value of largest size. A coupling is the size of eQVzz/h, for the isotope's tabulated quadrupole moment Q (Stone, IAEA, INDC(NDS)-0833, 2021). A site's number counts its element's sites in the structure's order.", "Spin–orbit coupling is left out, which can move the gradients at and beside Pt. In our tests it moved some heavy elements' by next to nothing, and Bi's in Bi₂Se₃ by over half."], "caution": "Some of these results are doubtful; see the notes after them.", "values": {"sites": {"Pd1": {"Vzz_1e21_V_per_m2": -2.36, "asymmetry": 0.6, "isotope": "105Pd", "quadrupole_coupling_size_MHz": 37.6, "highest_NQR_line_MHz": 10.6}, "Pd2": {"Vzz_1e21_V_per_m2": 1.77, "asymmetry": 0.52, "isotope": "105Pd", "quadrupole_coupling_size_MHz": 28.3, "highest_NQR_line_MHz": 8.08}, "Pt1": {"Vzz_1e21_V_per_m2": 7.45, "asymmetry": 0.69, "Vzz_axis": "at 81° to its shortest bond (to Zn)"}, "Pt2": {"Vzz_1e21_V_per_m2": -3.14, "asymmetry": 0.11, "Vzz_axis": "at 74° to its shortest bond (to Zn)"}, "Zn1": {"Vzz_1e21_V_per_m2": -3.29, "asymmetry": 0.05, "isotope": "67Zn", "quadrupole_coupling_size_MHz": 9.71, "highest_NQR_line_MHz": 2.91}, "Zn2": {"Vzz_1e21_V_per_m2": 1.9, "asymmetry": 0.82, "isotope": "67Zn", "quadrupole_coupling_size_MHz": 5.6, "highest_NQR_line_MHz": 1.53}}}, "structure": {"cell": {"a": 13.374, "b": 2.812, "c": 4.606, "beta": 90.15}, "sites": [["Pd", "2a", 0, 0, 0], ["Pd", "2a", 0.1765, 0, 0.6631], ["Pt", "2a", 0.3201, 0, 0.1564], ["Pt", "2a", 0.4993, 0, 0.4998], ["Zn", "2a", 0.6581, 0, 0.1571], ["Zn", "2a", 0.8399, 0, 0.654]], "relaxed_in": "r²SCAN", "starting_structure": "a calculated one from the Alexandria database"}, "ground_state": {"method": "r²SCAN", "program": "our DFT code", "energy_above_hull_meV_per_atom": 16, "magnetic_order": "none"}, "notes_on_the_results": {"notes": ["By Löwdin's projections in our DFT code, Pt1's d orbitals hold 9.29 electrons, and dxy + dx²−y² − (dxz + dyz)/2 − dz² is −0.06, with z along the axis of Vzz; Pt2's d orbitals hold 9.14 electrons, and dxy + dx²−y² − (dxz + dyz)/2 − dz² is 0.00, with z along the axis of Vzz. These counts move charge from anions to cations, so they compare only between sites with like neighbours, and to about 0.03 electron. A positive imbalance makes Vzz more positive, but uneven p orbitals, which aren't counted, often outweigh it.", "The gradient at Pd1, Pd2, Pt1 and Pt2 is what is left of large parts that cancel. In our repeats of gradients over 0.3 × 10²¹ V/m² that passed our other checks, our DFT code's and VASP's sizes differed by over a quarter at 3 of 36 sites of Pd.", "At Pd1, Pd2, Zn1 and Zn2, a coarser mesh of k-points may change the gradient by up to a quarter, or by 0.04 × 10²¹ V/m² where it is small.", "We haven't compared a gradient at Pt1 and Pt2 with measurement, so the known error doesn't cover it.", "Where the asymmetry is near 1, Vzz's sign and axis say little.", "The remaining notes are on the crystal's structure and ground state.", "Another structure of this formula, one from OQMD in space group Pm, lies 9 meV per atom below the crystal."]}, "run_times": {"this_property": ["Our DFT code, r²SCAN single point with electric field gradients (6 atoms, 4,320 k-points): 26 s on 16 vCPUs (Intel Xeon).", "Our DFT code, r²SCAN single point with electric field gradients on a coarser k-mesh as a check (6 atoms, 2,250 k-points): 44 s on 4 vCPUs (Intel Xeon).", "Our DFT code, r²SCAN single point (6 atoms, 972 k-points): 80 s on 4 vCPUs (Intel Xeon).", "Together these used 15 vCPU-minutes."]}}